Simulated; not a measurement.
{"formula": "BiInTe3", "space_group": "P2_1/m", "property": "refractive index and optical absorption", "method": {"name": "r²SCAN with spin–orbit coupling, by independent particles, with the shift that would give HSE06's gap without the coupling, and without excitons, local fields or phonons", "program": "dft", "known_error": "In our tests it missed 15 measured gaps of compounds of Tl, Pb or Bi by 0.4 eV on average, mostly too low, and eight refractive indices were 4% too high."}, "notes": ["Each transition is smeared by 0.1 eV, which limits how well an onset is placed.", "The remaining notes are on the crystal's structure and ground state.", "The ground state's two gaps alone don't show whether spin–orbit coupling has inverted the bands.", "Without spin–orbit coupling, the gap in r²SCAN+rVV10 of a compound of Pb, Bi or Po can be far wider than the real one, as it is in PbTe and Bi₂Te₃.", "With spin–orbit coupling a gap in r²SCAN+rVV10 is usually too narrow, unless the bands are inverted, so it needn't be nearer the real one than the gap without."], "caution": "Some of these results are doubtful; see the notes after them.", "structure": {"cell": {"a": 8.136, "b": 4.28, "c": 11.215, "beta": 89.6}, "sites": [["Bi", "2e", 0.2075, 0.25, 0.4351], ["In", "2e", 0.4416, 0.25, 0.8756], ["Te", "2e", 0.0151, 0.25, 0.6734], ["Te", "2e", 0.5078, 0.25, 0.6381], ["Te", "2e", 0.7371, 0.25, 0.0193]], "relaxed_in": "r²SCAN+rVV10", "starting_structure": "a calculated one from the Alexandria database"}, "values": {"refractive_index_at_long_wavelengths": 3.79, "electronic_permittivity": 14.5, "refractive_index_at_589_nm": 3.59, "refractive_index_at_589_nm_by_polarisation": {"nearly perpendicular to the bc plane": 3.41, "along b": 3.37, "at 3° from c": 3.99}, "birefringence_at_long_wavelengths": 1.016, "birefringence_at_589_nm": 0.616, "abbe_number": null, "onset_of_direct_absorption_at_1_per_μm_eV": 0.61, "onset_above_band_gap_eV": 0.27, "onset_of_direct_absorption_at_10_per_μm_eV": 1.24, "direct_absorption_at_589_nm_per_μm": 25, "efficiency_of_an_ideal_solar_cell_0.5_μm_thick_by_direct_absorption_percent": 6.5}, "ground_state": {"method": "r²SCAN+rVV10", "program": "dft", "energy_above_hull_meV_per_atom": 109, "magnetic_order": "none"}, "notes_on_the_results": {"notes": ["Every transition is moved up by 0.23 eV, which without the coupling would make the least direct gap 0.72 eV, as in HSE06. The coupling narrows r²SCAN's least direct gap by 0.32 eV, to 0.17 eV, which the shift makes 0.40 eV. It narrows r²SCAN's band gap by 0.36 eV, and the same change turns the 0.70 eV in HSE06 into 0.35 eV.", "Some polarisation reaches 1 per μm at 0.56 eV, and at 0.93 eV all of them do, a spread of 0.37 eV. The first polarisation lies at 12° from a and the last along c, 81° apart.", "Up to 7 eV, the mean ε₂, smoothed, has a peak of 13 at 3.5 eV.", "Light of 589 nm lies above the direct gap, so the index there is the real part of a complex one, which we haven't tested and which can change fast with the wavelength. The mean index doesn't rise from 656 nm to 486, where it is 3.66 and 3.53, so it has no Abbe number.", "The mean indices, the absorption, its onsets and the efficiency are from n and k averaged over the three principal polarisations, whose permittivities are the eigenvalues of the complex tensor. The electronic permittivity is the mean of those eigenvalues in the static limit, and so needn't be the mean index squared. At 589 nm the three polarisations have indices of 3.37, 3.41 and 3.99, and coefficients 4πk/λ of 24, 37 and 14 per μm. The onsets that are given for single polarisations are for linear ones, which needn't be these. Where the polarisations differ much, a real film or powder can be far from their mean, depending on its grains' size and orientation.", "Sunlight (AM1.5G) offers 67.9 mA/cm² above the band gap of 0.35 eV, of which a film 500 nm thick on a mirror, with no reflection at its front, absorbs 62.9 by direct transitions. With only the radiative loss of a perfect absorber with that gap, a film's efficiency would be 6.5%. That is as uncertain as the absorption near the edge.", "Without the coupling, by the same functional and shift, absorption would reach 1 per μm at 1.08 eV, which is 0.38 eV above its band gap of 0.70 eV; the spread between polarisations would be 0.57 eV; at 589 nm the absorption would be 24 per μm and the index 4.07; a film's efficiency would be 17.8%.", "The shift exceeds the unshifted direct gap with the coupling, so the strength of the absorption near the edge is uncertain.", "HSE06's own gap with the coupling is 0.23 eV, where this spectrum takes 0.35.", "The remaining notes are on the crystal's structure and ground state.", "Started from a learned potential's guess instead, DFT relaxes the crystal into another form, with space group P2_1/m and 39.40 Å³ per atom, which is 39 meV per atom lower.", "Another structure of this formula, one built by analogy in space group P2_1/m too but with its atoms arranged differently, lies 77 meV per atom below the crystal."]}, "run_times": {"this_property": ["r²SCAN single point, 2 runs (10 atoms): 11 s (24 k-points) and 30 s (120 k-points) on 4 vCPUs.", "r²SCAN single point with band energies, 3 runs (10 atoms, 60 k-points): from 8 s (bands at 20 k-points) to 39 s (bands at 125 k-points) on 4 vCPUs, summing to 55 s.", "HSE06 single point with band energies (10 atoms, 48 k-points, bands at 7 k-points): 50 s on 32 vCPUs (AMD EPYC).", "r²SCAN+SOC single point with band energies (10 atoms, 40 k-points, with a search for the band edges over many further k-points): 21 s on 16 vCPUs (AMD EPYC).", "r²SCAN+SOC ground state and band symmetries (10 atoms, 96 k-points): 2.3 min on 16 vCPUs (AMD EPYC).", "r²SCAN+SOC single point with independent-particle optics (10 atoms, 72 k-points, 576-point k-mesh for the optics, 132 empty bands): 46 min on 16 vCPUs (AMD EPYC).", "r²SCAN single point with independent-particle optics (10 atoms, 72 k-points, 576-point k-mesh for the optics, 66 empty bands): 1.9 min on 16 vCPUs (AMD EPYC).", "r²SCAN single point with independent-particle optics (10 atoms, 96 k-points, 66 empty bands): 12 min on 4 vCPUs (AMD EPYC).", "Together these used 15 vCPU-hours."]}}